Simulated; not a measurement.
{"material": "amorphous As₃₁Ge₂₅Se₄₄", "nominal_atomic_percent": {"As": 31.0, "Ge": 25.0, "Se": 44.0}, "how_its_cells_were_made": "A learned potential (a NEP) cooled 6 melts of about 100 atoms (starting temperature 1200 K) at 0.7 K/ps, under 0.3 GPa, and another, PET-MAD, annealed them. VASP, in r²SCAN+rVV10 without spin, then relaxed each glass's atoms and volume at 0 K. The melts were cooled under a load, which was chosen to bring six trial glasses near their measured densities. So fast a quench leaves more disorder than a real glass has, and the composition may really crystallise or unmix.", "cell": "Number 1 of 6. One cell's values scatter about the glass's.", "atoms_in_the_cell": {"As": 30, "Ge": 24, "Se": 43}, "structure": {"method": "A learned potential's quench, last relaxed in r²SCAN+rVV10 by our DFT code.", "cubic_cell_side_angstrom": 13.987, "positions_angstrom": {"As": [[1.51, 9.46, 13.62], [2.32, 13.78, 10.47], [4.12, 4.45, 1.73], [8.21, 1.2, 7.24], [0.05, 13.31, 9.72], [10.36, 0.02, 10.79], [8.2, 3.64, 7.69], [2.03, 9.83, 11.23], [8.18, 1.03, 4.78], [11.04, 2.03, 9.49], [6.04, 8.52, 5.9], [5.54, 11.87, 10.12], [2.06, 4.26, 8.32], [10.66, 0.74, 7.4], [3.05, 2.31, 9.72], [6.9, 3.05, 4.3], [10.46, 1.81, 4.49], [5.72, 3.66, 7.55], [5.25, 1.57, 8.8], [2.95, 6.79, 3.92], [10.5, 4.23, 4.93], [3.42, 7.99, 0.35], [8.8, 2.97, 12.99], [10.28, 3.42, 2.62], [0.57, 13.53, 5.39], [8.16, 4.74, 5.52], [10.67, 12.62, 8.75], [2.25, 6.16, 1.61], [7.89, 3.97, 2.27], [3.79, 4.44, 4.2]], "Ge": [[13.62, 8.41, 6.03], [12.37, 13.79, 1.51], [7.21, 11.12, 11.88], [13.33, 10.16, 10.3], [8.77, 9.82, 8.97], [1.66, 1.7, 2.91], [5.11, 9.71, 9.08], [2.02, 6.59, 6.75], [11.47, 5.96, 11.18], [8.56, 8.92, 3.36], [13.37, 11.62, 4.26], [5.28, 11.1, 0.83], [3.29, 12.67, 8.29], [0.6, 4.85, 10.22], [5.03, 8.11, 3.67], [11.21, 5.83, 1.08], [12.59, 13.42, 11.71], [8.6, 12.18, 1.25], [8.47, 5.49, 12.8], [11.28, 9.15, 5.91], [5.7, 4.19, 11.26], [3.46, 11.85, 11.51], [13.95, 7.64, 13.17], [13.46, 1.7, 9.38]], "Se": [[0.27, 2.78, 11.32], [1.49, 6.13, 12.04], [0.98, 8.51, 7.97], [9.34, 7.2, 0.14], [5.29, 5.33, 9.2], [4.47, 10.09, 6.79], [4.09, 0.57, 6.96], [13.1, 7.45, 1.33], [2.43, 13.64, 3.83], [9.3, 10.13, 11.25], [12.74, 11.2, 12.48], [7.7, 10.12, 5.21], [6.92, 7.41, 2.43], [13.25, 11.65, 1.88], [9.98, 0.06, 1.87], [3.77, 12.61, 13.76], [3.74, 9.68, 2.19], [8.4, 12.0, 8.13], [3.62, 8.27, 10.33], [9.21, 5.99, 10.56], [6.39, 9.54, 13.47], [3.64, 3.21, 11.85], [7.2, 2.32, 0.68], [10.64, 8.6, 8.15], [6.99, 8.24, 8.95], [1.43, 11.89, 6.89], [7.97, 13.01, 13.09], [6.53, 12.26, 2.48], [6.13, 5.9, 12.8], [10.41, 7.65, 4.21], [0.63, 9.6, 4.22], [12.57, 5.5, 9.16], [11.21, 11.45, 5.36], [7.39, 2.5, 11.11], [13.86, 6.13, 5.57], [13.13, 0.85, 13.54], [3.11, 2.35, 1.13], [13.23, 1.56, 2.93], [0.41, 2.75, 7.43], [12.1, 8.26, 11.77], [9.79, 10.19, 1.76], [11.9, 4.59, 13.01], [1.55, 3.58, 4.36]]}}, "density": {"method": "The volume that VASP's r²SCAN+rVV10 gave after the learned potential's quench.", "known_error": "It was about 4% under the measured density in 32 chalcogenide glasses and films.", "g_per_cm3": 4.48}, "thermal_conductivity": {"method": "Calculated by the harmonic theory of Allen and Feldman, in r²SCAN+rVV10 without spin, by our plane-wave PAW DFT code. That relaxed the cell's atoms again at its volume, to 0.003 eV/Å, and found its force constants by perturbation theory, at 300 eV and Γ. They were interpolated to 4×4×4 wavevectors, with the long-ranged forces of the Born charges. A mode's diffusivity sums its couplings to the others by the heat flux, and we gave that sum's delta function a Gaussian's standard deviation of 0.45 meV, which is four spacings of the lower half of the modes. The modes have Bose–Einstein statistics, and the structure is frozen at every temperature. Anharmonicity, the long free paths of sound waves, any electrons' heat and a film's interfaces are left out.", "known_error": "It usually reads low, and it failed its check on changes. For about 35 chalcogenide glasses and films at room temperature, it gave a median of about 0.75 of the measured value, and 0.6 to 1.15 for eight in ten. Most bulk selenides read about 0.7, as did Ge₂Sb₂Te₅, the best-measured film, while one laboratory's films and two Te-rich glasses mostly read high. It followed the changes among bulk Ge–Ga–Se glasses, but among like tellurides it did worse than assuming none. Other temperatures are unchecked, and many such glasses soften or crystallise below 600 K.", "at_300_k_w_per_m_k": 0.172, "along_x_y_and_z_at_300_k_w_per_m_k": [0.194, 0.146, 0.177], "by_temperature_w_per_m_k": {"100 K": 0.153, "150 K": 0.164, "200 K": 0.169, "250 K": 0.171, "300 K": 0.172, "400 K": 0.174, "500 K": 0.175, "600 K": 0.175}}, "dielectric_response": {"method": "Perturbation theory in r²SCAN+rVV10 by our DFT code, on one shifted k-point, with the ions' part from the harmonic modes at Γ. One soft mode can dominate that part in a cell.", "known_error": "These weren't checked against measurements, and defect levels in a quenched cell's gap can inflate them. In 99 chalcogenide cells the electronic constant was a median 6% above that of a method in VASP, and the static one 9%. In this cell, the program warned that the k-points may be too few for this response.", "electronic_dielectric_constant": 9.42, "static_dielectric_constant": 13.8, "mean_born_charges_e": {"As": 0.22, "Ge": 2.38, "Se": -1.49}}, "run_times": ["r²SCAN+rVV10 relaxation, perturbation theory with a field and Allen–Feldman sums in our DFT code (97 atoms): 998 s on 16 vCPUs (AMD EPYC)."]}